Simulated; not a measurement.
{"formula": "FeCoSb4", "space_group": "P2/m", "property": "Mössbauer parameters", "of": {"nucleus": "121Sb"}, "method": {"name": "r²SCAN", "program": "dft", "known_error": "In our tests its isomer shifts missed 16 measured ones by 0.5 mm/s on average, and its quadrupole couplings missed 83 measured ones of various elements, three of them Sb's, by 10% in the median."}, "notes": ["The parameters are for atoms at rest. Velocities are for the γ ray of 37.13 keV. The coupling is eQVzz, for the ground level's tabulated quadrupole moment Q of −543 mb (Stone, IAEA, INDC(NDS)-0833, 2021). A site's number counts its element's sites in the structure's order.", "The hyperfine field rests on the calculated magnetic order, leaves out its orbital and dipolar parts, and isn't given as a value. At Sb in Pd₂MnSb it was 15% too large (Phys. Rev. C 13, OSTI 7362589).", "The isomer shift is against InSb, from the density at the nucleus by a straight line that is fitted to the measured shifts of 16 sites. In our tests that line put InSb itself at +0.47 mm/s, and not at zero. How well it ranks similar crystals hasn't been tested.", "Spin–orbit coupling is left out, which can move the gradients at and beside Sb. In our tests it moved some heavy elements' by next to nothing, and Bi's in Bi₂Se₃ by over half.", "The gradients are those of the magnetic state, whose order, uneven filling of the orbitals or slight distortion can give a site a gradient or an asymmetry that the structure's symmetry forbids.", "The remaining notes are on the crystal's structure and ground state.", "r²SCAN puts the magnetic metals Cr, Fe and Co too low in energy beside many of their compounds, so one that has been made can seem unstable, most of all where that element is among its competing phases.", "r²SCAN can give a metal moments that are too large, or that the real one lacks, and can choose the wrong order."], "structure": {"cell": {"a": 5.694, "b": 3.302, "c": 6.492, "beta": 90.18}, "sites": [["Fe", "1a", 0, 0, 0], ["Co", "1h", 0.5, 0.5, 0.5], ["Sb", "2m", 0.1925, 0, 0.3555], ["Sb", "2n", 0.3043, 0.5, 0.8588]], "relaxed_in": "r²SCAN", "starting_structure": "a calculated one from the Materials Project"}, "values": {"sites": {"Sb1": {"isomer_shift_mm_per_s": -0.47, "quadrupole_coupling_mm_per_s": 10.31, "Vzz_1e21_V_per_m2": -23.5, "asymmetry": 0.53, "Vzz_axis": "towards a neighbouring Fe", "contact_hyperfine_field_T": null}, "Sb2": {"isomer_shift_mm_per_s": -0.28, "quadrupole_coupling_mm_per_s": 8.91, "Vzz_1e21_V_per_m2": -20.3, "asymmetry": 0.1, "Vzz_axis": "at 43° to its shortest bond (to Fe)", "contact_hyperfine_field_T": null}}, "mean_isomer_shift_mm_per_s": -0.37}, "ground_state": {"method": "r²SCAN", "program": "dft", "energy_above_hull_meV_per_atom": 94, "magnetic_order": "ferrimagnetic", "kind_of_order_is_decided_in_this_method": false}, "notes_on_the_results": {"notes": ["At Sb1 the calculation gives a contact hyperfine field of −17.5 T, counted as positive along the crystal's net spin moment.", "At Sb2 the calculation gives a contact hyperfine field of −5.6 T, counted as positive along the crystal's net spin moment.", "By Löwdin's projections, Sb1's valence shell holds 1.71 s and 3.35 p electrons, of which the p orbital along the axis of Vzz holds 1.26 electrons, and the two across it 1.05 each on average; Sb2's valence shell holds 1.70 s and 3.38 p electrons, of which the p orbital along the axis of Vzz holds 1.26 electrons, and the two across it 1.06 each on average. These counts move charge from anions to cations, so they compare only between sites with like neighbours, and to about 0.03 electron. In our tests such counts followed large changes of a gradient, but not always those of about 10%. In a few test crystals an s electron was worth about −19 mm/s of shift, and a p electron +1."]}, "run_times": {"this_property": ["r²SCAN single point with electric field gradients, 2 runs (6 atoms, spin-polarised): 79 s (1,456 k-points) and 2.6 min (3,240 k-points) on 16 vCPUs (AMD EPYC).", "r²SCAN single point (6 atoms, 720 k-points, spin-polarised): 40 s on 16 vCPUs (AMD EPYC).", "Together these used 74 vCPU-minutes."]}}